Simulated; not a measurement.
{"formula": "Sr2CdTeO6", "space_group": "P2_1/c", "property": "large polarons", "method": {"name": "r²SCAN, by Fröhlich's model and Feynman's solution of it, from the band masses, the Born charges and the vibrations at Γ", "program": "dft", "known_error": "In our tests on six simple semiconductors and halides, the electrons' coupling lay within 20% of the value that follows from measurements in five (listed by Devreese, arXiv:cond-mat/0004497) and was half of it in CuCl (whose measured phonon we took from memory), and holes, edges of d or f bands and compounds of Pb, Bi or Po weren't tested."}, "notes": ["Spin–orbit coupling is left out. Where an edge is made of the levels of Te, other than s levels, it can change that carrier's mass severalfold, and the other values change with the mass.", "Masses are in electron masses, at the polar phonons' energy from each band edge, and α is the Fröhlich coupling. The model leaves out short-range forces, which can trap a carrier whatever its α.", "Here k is in the reciprocal vectors of the cell that is given.", "The remaining notes are on the crystal's structure and ground state.", "The gap in r²SCAN is typically 20 to 30% too narrow, by our tests."], "structure": {"cell": {"a": 5.77, "b": 5.847, "c": 10.006, "beta": 125.3}, "sites": [["Sr", "4e", 0.2409, 0.0397, 0.7494], ["Cd", "2a", 0, 0, 0], ["Te", "2d", 0.5, 0, 0.5], ["O", "4e", 0.1927, 0.1903, 0.4613], ["O", "4e", 0.2685, 0.7318, 0.4544], ["O", "4e", 0.351, 0.0253, 0.2711]], "relaxed_in": "r²SCAN", "starting_structure": "a calculated one from the Open Quantum Materials Database"}, "values": {"electron_frohlich_coupling": 1.97, "electron_polaron_binding_meV": 109, "electron_polaron_mass_m_e": 0.6, "hole_frohlich_coupling": 5.52, "hole_polaron_binding_meV": null, "hole_polaron_mass_m_e": null, "mean_longitudinal_polar_phonon_meV": 54}, "ground_state": {"method": "r²SCAN", "program": "dft", "energy_above_hull_meV_per_atom": 0, "magnetic_order": "none"}, "notes_on_the_results": {"notes": ["ε∞ is 3.85 and ε₀ is 13.7, and 1/ε∞ − 1/ε₀, as a mean over directions, is 0.187. The longitudinal polar modes that screen most lie between 28 and 89 meV. One mean stands for them only roughly.", "Electrons, at Γ: the conductivity mass is 0.41, and α uses ⟨√m⟩² = 0.41. Summed over the polar modes, α is 1.97, and with a mean phonon of 54 meV the length √(ħ/2mω) is 13.1 Å. The polaron is bound by 109 meV, and its mass is 0.60.", "Holes, at the zone-boundary point k = (0.5, 0.5, −0.5): the conductivity mass is 3.2, and α uses ⟨√m⟩² = 3.3, over 2 bands. Summed over the polar modes, α is 5.52, and with a mean phonon of 54 meV the length √(ħ/2mω) is 4.7 Å. The polaron is bound by 329 meV, and its mass is 17. The bands' mixing, which is left out, would make the polaron heavier. The polaron's binding and mass count as no value, since so strongly coupled a carrier may well trap itself and hop, which a large polaron's model doesn't describe. Another valley at Γ, 0.10 eV further from the gap, is left out."]}, "run_times": {"this_property": ["r²SCAN DFPT Γ-point phonons, permittivity and Born charges with their ground state (20 atoms, 60 k-points, further k-points of its own for the field's response): 74 s on 16 vCPUs (AMD EPYC).", "r²SCAN single point with band energies, 2 runs (20 atoms, 36 k-points, bands at 105 k-points): 13 to 16 s each on 16 vCPUs (AMD EPYC).", "r²SCAN single point with band energies, 2 runs (20 atoms, 36 k-points, bands at 5 k-points): 13 to 14 s each on 4 vCPUs (AMD EPYC).", "Together these used 29 vCPU-minutes."]}}